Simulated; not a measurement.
{"formula": "Ag2SiF6", "space_group": "C2/m", "property": "Bader charges", "method": {"name": "r²SCAN, with Bader's analysis of the density", "program": "our DFT code", "known_error": "In our tests on over 100 crystals, our DFT code's and VASP's mean charges of an element differed by 0.01 e in the median, and by about 0.3 e at most, in perchlorates, where our DFT code's match a calculation with all the electrons."}, "notes": ["A Bader charge is not an oxidation state: in a salt it's usually smaller, and in an alloy it also counts how the atoms share the space.", "Our own script averages the atoms' charges, and gives any maximum of the density on a bond between two like atoms of a non-metal or metalloid to those atoms.", "The remaining notes are on the crystal's structure and ground state.", "r²SCAN puts Cu's and Ag's filled d levels too high, so such a compound's gap is typically 1 to 2 eV too narrow, and can close."], "structure": {"cell": {"a": 9.436, "b": 5.349, "c": 5.893, "beta": 128.36}, "sites": [["Ag", "4i", 0.2221, 0, 0.7163], ["Si", "2a", 0, 0, 0], ["F", "4i", 0.219, 0, 0.3041], ["F", "8j", 0.048, 0.2238, 0.853]], "relaxed_in": "r²SCAN", "starting_structure": "a calculated one from the Open Quantum Materials Database"}, "values": {"mean_charges_e": {"Ag": 0.83, "Si": 3.41, "F": -0.85}, "mean_basin_volumes_Å3": {"Ag": 18.4, "Si": 2.3, "F": 12.7}}, "ground_state": {"method": "r²SCAN", "program": "our DFT code", "energy_above_hull_meV_per_atom": 0, "magnetic_order": "none"}, "notes_on_the_results": {"notes": ["The remaining notes are on the crystal's structure and ground state.", "The crystal's relaxation began in space group P2_1/c with 18 atoms in the primitive cell, and ended within 0.03 Å of the higher symmetry of space group C2/m."]}, "run_times": {"this_property": ["Our DFT code, r²SCAN single point with Bader charges (9 atoms, 320 k-points): 19 s on 4 vCPUs (AMD EPYC)."]}}